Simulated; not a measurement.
{"formula": "Zr5Ru6Ga", "space_group": "Immm", "property": "optical response and colour of a metal", "method": {"name": "r²SCAN", "program": "dft", "known_error": "In our tests on 21 metals, its reflectance near 633 nm missed the measured one by 4 percentage points in the median, but by 19 to 28 in copper, TiN and AuAl₂, and in an earlier test by 38 in VN."}, "notes": ["The spectrum is that of independent particles, without local fields or spin–orbit coupling. The free electrons' damping isn't calculated, but taken as 0.1 eV. The transitions between bands are smeared by 0.1 eV, and their lifetimes, which would smooth peaks and dips, are left out.", "A reflectance is a flat surface's at normal incidence, and the colour is that of its mirror reflection in daylight. They and ε are means over polarisations. The film is free-standing and has that mean ε, and the sunlight is AM1.5G. The sphere is far smaller than the wavelength, and a value for a range is a mean over photon energy. The dip is the lowest clear local minimum from 390 to 750 nm, and its place is only rough.", "The lowest plasmon is taken as the first energy at which ε₁ rises through zero with an ε₂ under 2, or under 5 if that zero is sharp. The strongest peak of energy loss can lie far higher. Over 8 eV ε₁ often grazes zero, so the plasmon can be many eV wide, and another zero could have counted. Its energy hasn't been tested against measurement."], "structure": {"cell": {"a": 4.541, "b": 6.46, "c": 13.654}, "sites": [["Zr", "2a", 0, 0, 0], ["Zr", "4i", 0, 0, 0.3431], ["Zr", "4j", 0.5, 0, 0.1695], ["Ru", "4h", 0, 0.254, 0.5], ["Ru", "8l", 0, 0.2495, 0.1666], ["Ga", "2d", 0.5, 0, 0.5]], "relaxed_in": "r²SCAN", "starting_structure": "a guess, made by putting other elements into another crystal's structure, and relaxing or resizing it with learned potentials"}, "values": {"unscreened_plasma_energy_of_free_electrons_eV": 3.65, "least_unscreened_plasma_energy_over_polarisations_eV": 3.41, "polarisation_of_plasmon_and_onset": "along b", "lowest_plasmon_eV": 13.31, "interband_onset_eV": null, "reflectance_percent": {"450 nm": 51, "550 nm": 49, "633 nm": 51, "650 nm": 51}, "permittivity_at_633_nm": {"ε1": 11, "ε2": 22}, "dip_in_reflectance": {"wavelength_nm": 500, "reflectance_percent": 49}, "interband_ε2": {"0.5 eV": 23, "0.75 eV": 21, "1 eV": 23, "1.25 eV": 28, "1.5 eV": 30, "2 eV": 22, "3 eV": 24, "5 eV": 16}, "colour_CIELAB": {"L*": 76, "a*": 2, "b*": -1, "C*": 2}, "sunlight_absorbed_by_an_opaque_piece_percent": 47, "daylight_through_a_10_nm_film_percent": 20, "width_of_hyperbolic_range_eV": 0.0, "absorption_of_a_small_sphere_in_water_um2_per_um3": {"400 to 700 nm": 8.4, "700 to 1350 nm": 3.6}, "mean_interband_ε2_from_800_to_2500_nm": 25}, "ground_state": {"method": "r²SCAN", "program": "dft", "energy_above_hull_meV_per_atom": 0, "magnetic_order": "none"}, "notes_on_the_results": {"notes": ["The free electrons' plasma energy is 3.65 eV (3.6 along a, 3.9 along b and 3.4 along c). The plasmon is given for light polarised along b, where the crystal conducts best. That polarisation's ε₁ first rises through zero at 0.70 eV, but with an ε₂ of 23 that is too damped to count as a plasmon. The lowest zero that is sharp, or has little loss, is the plasmon at 13.31 eV.", "Up to 8 eV, the mean ε₂ of the transitions between bands has local peaks of 30 at 1.4 eV and 24 at 3.4 eV. For light polarised along b, the ε₂ of the transitions between bands is already over 1 at 0.3 eV, the lowest energy that is looked at, so no onset is given. A clear window, in which it stays under 1 just above the plasmon, is looked for only where the plasmon lies under 5 eV.", "The absorption of a small sphere of it in water has no strong, clear peak between 0.5 and 5 eV, but rises to 33 μm² per μm³ by 5 eV. The sphere's plasmon needs ε₁ near −3.5 and a small ε₂.", "From 3.82 eV to 4.17 eV, ε₁ is negative for one polarisation and positive for another, and that is the widest of several such stretches. But to count as hyperbolic it has to be larger in size than ε₂ in both, and no such range is 0.05 eV wide. Within that stretch it comes nearest at 3.88 eV, where ε is 0.39 + 23i along a, 0.89 + 22i along b and −0.91 + 23i along c."]}, "run_times": {"this_property": ["r²SCAN single point with independent-particle optics (12 atoms, 320 k-points, 160-point k-mesh for the optics, 200 bands, k·p interpolation between the k-points): 5.2 min on 4 vCPUs (Intel Xeon)."]}}